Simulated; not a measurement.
{"formula": "Ba2OClF", "space_group": "P3m1", "property": "Bader charges", "method": {"name": "r²SCAN+rVV10, with Bader's analysis of the density", "program": "our DFT code", "known_error": "In our tests on over 100 crystals, our DFT code's and VASP's mean charges of an element differed by 0.01 e in the median, and by about 0.3 e at most, in perchlorates, where our DFT code's match a calculation with all the electrons."}, "notes": ["A Bader charge is not an oxidation state: in a salt it's usually smaller, and in an alloy it also counts how the atoms share the space.", "Our own script averages the atoms' charges, and gives any maximum of the density on a bond between two like atoms of a non-metal or metalloid to those atoms.", "The remaining notes are on the crystal's structure and ground state.", "The gap in r²SCAN+rVV10 is typically 20 to 30% too narrow, by our tests."], "values": {"mean_charges_e": {"Ba": 1.56, "O": -1.45, "Cl": -0.83, "F": -0.85}, "mean_basin_volumes_Å3": {"Ba": 26.5, "O": 21.0, "Cl": 33.7, "F": 15.4}}, "structure": {"cell": {"a": 4.368, "c": 7.459}, "sites": [["Ba", "1a", 0, 0, 0], ["Ba", "1b", "1/3", "2/3", 0.4254], ["O", "1a", 0, 0, 0.3271], ["Cl", "1c", "2/3", "1/3", 0.7261], ["F", "1b", "1/3", "2/3", 0.062]], "relaxed_in": "r²SCAN+rVV10", "starting_structure": "a calculated one from the Alexandria database"}, "ground_state": {"method": "r²SCAN+rVV10", "program": "our DFT code", "energy_above_hull_meV_per_atom": 20, "magnetic_order": "none"}, "run_times": {"this_property": ["Our DFT code, r²SCAN+rVV10 single point with Bader charges (5 atoms, 375 k-points): 25 s on 4 vCPUs (Intel Xeon)."]}}